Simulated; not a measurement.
{"fragment": "SiHI2", "formula": "SiHI2", "covered_by": "F*, 24 in the cell, or 15.7 a nm²", "face": "TaSi₂(10-12)", "about": "Part of a network of reactions for the thermal atomic layer deposition of TaSi2 on itself. The slab was cut from the crystal at rev-vdW-DF2's lattice (a = 4.800, c = 6.586 Å), and is 7.6 Å thick, with its lowest 52% of atoms held and Si outermost. In rev-vdW-DF2 it had the lowest surface energy of 24 endings of 6 low-index faces that aren't polar, each in its smallest cell, at chemical potentials midway between those of the film's equilibria with its two neighbouring solids. In rev-vdW-DF2's tests of this slab with Cl, CO and an adatom, a finer k-mesh than the energies' moved an energy of adsorption by up to 0.009 eV (0.6%), a wider cell (where the site was the same) by 0.01 eV (0.7%), and more held layers by 0.06 eV (3.8%), where the percentages are of those energies' mean size.", "method": "Plane-wave PAW DFT in our DFT code. rev-vdW-DF2 made the structures and vibrations, from starts that learned potentials proposed, and r²SCAN+rVV10, optB88-vdW and RPBE are single points on those structures. optB88-vdW is close kin to rev-vdW-DF2, so their agreement shows little. RPBE has no dispersion, so it binds large fragments too weakly, to the slab and to each other. A star marks what is adsorbed. Energies are electronic, with no zero-point energy unless they say so. PET-MAD ran with D3 dispersion. The slab is Ta27Si60, with its lowest 45 atoms held, in a cell of 1.53 nm² by 25 Å, with a dipole correction. Its k-mesh is 2×2 shifted for structures and 3×3 shifted for energies, which are extrapolated from a Gaussian smearing of 0.2 eV. Each energy had a search for lower electronic states. rev-vdW-DF2's also tested for a magnet, and the other methods have spin only where it found one. In a bond or a structure the slab's atoms are marked (s) and the layer's (l), and z is from the slab's highest atom under the layer alone. Atoms count as bonded within 1.22 times the sum of their covalent radii plus 0.1 Å, and hollows of different stacking aren't told apart. Wavenumbers are with the slab held still, so by the reduced mass the stretch of a bond to one of its atoms is too low, by up to about half where that atom is much the lighter. The layer is held still too, so the stretch of a heavy atom's bond to one of its light atoms can be several times too low. The layer's copies are spectators, and whatever the equation names is added to them. Every structure has that same count, which stay whole on the slab but are arranged anew, and its energy is taken against the layer alone, as its own search arranged it, which needn't be the lowest way. What is added can squeeze the spectators into the rest of a small cell, which can cost more than on a wide face at this coverage. Only a metal atom that is added, bare or in a complex, may bond to spectators, and not if one of its ligands is their like. Any other bond to one counts as another species, and so as another step. Whether such a layer would form, or last at a process's temperature, isn't tested here.", "the_layer_alone_in_rev-vdW-DF2": {"copies_by_their_bonds": {"F to 1 Si": 12, "F to 1 Si and 1 Ta": 11, "F to 2 Si": 1}, "it_rebuilds_the_face": "It moves atoms of the slab by up to about 1.8 Å."}, "known_errors": ["Against 9 binding energies of H, O and small molecules on Ru, Rh and Ir, derived from measurements, the mean absolute error was 0.33 eV (29% of the mean size) in rev-vdW-DF2, 0.49 (43%) in r²SCAN+rVV10, 0.33 (29%) in optB88-vdW and 0.29 (25%) in RPBE. In rev-vdW-DF2, all of them were too strong. RPBE's error is mostly that of NH₃ and two alkanes, which it binds too weakly or not at all. In rev-vdW-DF2, 7 differences between them of over 0.2 eV (0.61 on average) were 25% off, and 100% had the right sign. So rev-vdW-DF2 missed our pass mark (0.2 eV and 25%, with differences under 50% off and 85% right in sign). Trends between faces are barely tested. No measured case had a halogen, a precursor or a large ligand, or was on Mo or a compound.", "That check is of clean faces. Among spectators only two values were checked, water's binding among O on Ru and CO's barrier to burning among O on Rh (with 0.44 of a layer, against the measured 0.5), and the mean absolute error was 0.18 eV (20% of the mean size) in rev-vdW-DF2, 0.33 (37%) in r²SCAN+rVV10, 0.18 (21%) in optB88-vdW and 0.27 (30%) in RPBE. These are too few for a pass.", "A lower arrangement may exist. A fragment that is no step's reactant has seldom had such a start.", "Of 161 random states and tops on covered faces, a search twice as long from another seed found one lower by over 0.1 eV for 29 (18%), by 1.12 eV at most, and only a higher one for 25. It found one for 1 of the 2 that had none.", "In 14 random cases with no spin in the narrower cells, VASP's r²SCAN+rVV10 gave the saddles' heights over their two ends within 0.008 eV of this program's on average (1.0% of their mean size), and 0.04 eV at worst."], "search": "The learned potential PET-MAD relaxed 118 starts, and then 96 changes to the lowest. Some were set aside, as one of the slab's atoms left its site (23 starts); it broke up (20 starts); a spectator rose out of contact with the slab (15 starts); it bonded to a spectator (8 starts). Another learned potential relaxed the lowest again. DFT relaxed 3 of the proposed structures.", "reaction": "2 HI(g) + SiH4(g) → SiHI2* + 2.5 H2(g)", "its_energy_eV": {"covered": {"rev-vdW-DF2": -1.94, "r²SCAN+rVV10": -2.05, "optB88-vdW": -2.13, "RPBE": -0.86, "range": "1.27 eV, 73% of their mean size (0.19 eV without RPBE)", "signs": "agree"}, "clean": {"rev-vdW-DF2": -2.6, "r²SCAN+rVV10": -2.61, "optB88-vdW": -2.59, "RPBE": -1.48}}, "rise_from_the_clean_face_eV": {"rev-vdW-DF2": 0.66, "r²SCAN+rVV10": 0.56, "optB88-vdW": 0.46, "RPBE": 0.61, "range": "0.20 eV, 35% of their mean size (0.20 eV without RPBE)", "signs": "agree"}, "in_rev-vdW-DF2": {"bonded": "Si to 1 Si", "bonded_on_the_clean_face": "Si to 1 Ta; I to 1 Si and 1 Ta", "bonds_to_the_slab_Å": {"Si2–Si(s)": [2.45]}, "own_bonds_Å": {"I1–Si2": 2.45, "Si2–H3": 1.48, "Si2–I4": 2.44}, "bader_charge_e": 0.24, "bader_charges_e": {"I1": -0.42, "Si2": 1.62, "H3": -0.57, "I4": -0.4}, "work_function_eV": {"the_layer_alone": 6.33, "with_it": 6.08}, "wavenumbers_cm-1": "16 32 41 52 55 96 211 339 385 644 693 2202", "to_the_nearest_spectators_Å": ["H3–F(l) 2.38", "Si2–F(l) 3.29", "I4–F(l) 3.38"], "structure_Å": "I1 0.00 0.00 2.52; Si2 1.30 -1.59 1.19; H3 0.78 -2.95 1.49; I4 3.66 -1.54 1.83; Si(s) 0.97 -1.19 -1.20; F(l) -1.02 -3.99 0.35; F(l) 2.40 -4.53 0.21; F(l) 3.71 -0.70 -1.45"}, "doubts": ["Some of these results are doubtful; see the notes after them."], "notes_on_the_results": {"doubts": ["SiHI2*, with the layer, moves an atom of the slab by about 1.82 Å, so it doesn't simply lie on the face as that was cut.", "In rev-vdW-DF2 2 of 5 starts of SiHI2* on the clean face didn't stay as they were. The lowest of those became SiHI* + I*, 0.58 eV below the given state, which may be short-lived."]}, "run_times": ["a search for a fragment's layers with the learned potential PET-MAD (123 atoms): 4,101 s on 16 vCPUs (AMD EPYC).", "anneals by molecular dynamics, and relaxations with a learned potential, and not DFT (111 atoms): 147 s on one shared H100.", "relaxations with a learned potential, and not DFT, 2 runs (111 to 115 atoms): 1 to 2 s each on one shared H100.", "rev-vdW-DF2 relaxation of a slab in our DFT code, 8 runs (111 to 115 atoms): 88 to 517 s each on 16 vCPUs (AMD EPYC, Intel Xeon).", "rev-vdW-DF2 single point on a slab in our DFT code, with a search for lower electronic states, 6 runs (111 to 115 atoms): 29 to 564 s each on 16 vCPUs (AMD EPYC, Intel Xeon).", "a search for a fragment's poses with the learned potential PET-MAD (91 atoms): 813 s on 16 vCPUs (AMD EPYC).", "a search for a fragment's poses among spectators with the learned potential PET-MAD (115 atoms): 968 s on 16 vCPUs (AMD EPYC).", "r²SCAN+rVV10 single point on a slab in our DFT code, with a search for lower electronic states, 3 runs (111 to 115 atoms): 344 to 518 s each on 16 vCPUs (Intel Xeon).", "optB88-vdW single point on a slab in our DFT code, with a search for lower electronic states, 3 runs (111 to 115 atoms): 70 to 163 s each on 16 vCPUs (AMD EPYC, Intel Xeon).", "RPBE single point on a slab in our DFT code, with a search for lower electronic states, 3 runs (111 to 115 atoms): 64 to 133 s each on 16 vCPUs (AMD EPYC, Intel Xeon).", "rev-vdW-DF2 force constants of an adsorbate by finite differences in our DFT code (115 atoms): 1,710 s on 16 vCPUs (Intel Xeon)."]}